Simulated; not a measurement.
{"formula": "Ag4P2S7", "space_group": "C2/c", "property": "lattice thermal conductivity", "of": {"temperature_K": 600}, "method": {"name": "the phonons' Boltzmann equation with three-phonon, four-phonon and isotope scattering, and wave-like tunnelling between branches, on forces from r²SCAN", "program": "The DFT code, phono3py 4.13 and FourPhonon 1.3, with our own scripts for the force constants", "known_error": "In our tests near 300 K, some in PBEsol, crystals that were too anharmonic for this method or had imaginary modes came out at 0.3 to 4 times the measured value."}, "notes": ["An element's sites are numbered in the order in which the structure lists them.", "Wavevectors q are in the reciprocal axes of the conventional cell.", "The remaining notes are on the crystal's structure and ground state.", "r²SCAN puts Cu's and Ag's filled d levels too high, so such a compound's gap is typically 0.6 to 1.1 eV too narrow, and can close."], "caution": "Some of these results are doubtful; see the notes after them.", "values": {"conductivity_W_per_m_K": null}, "structure": {"cell": {"a": 10.881, "b": 6.547, "c": 16.333, "beta": 106.73}, "sites": [["Ag", "8f", 0.0394, 0.2153, 0.0538], ["Ag", "8f", 0.2421, 0.2084, 0.662], ["P", "8f", 0.1088, 0.1779, 0.8567], ["S", "4e", 0, -0.0024, 0.25], ["S", "8f", 0.0047, 0.3654, 0.5993], ["S", "8f", 0.1731, 0.064, 0.4359], ["S", "8f", 0.2439, 0.1786, 0.1766]], "relaxed_in": "r²SCAN", "starting_structure": "a measured one from the Crystallography Open Database"}, "ground_state": {"method": "r²SCAN", "program": "dft", "energy_above_hull_meV_per_atom": 0, "magnetic_order": "none"}, "notes_on_the_results": {"notes": ["The conductivity isn't settled, since at 600 K the calculated widths of its phonons are on average 21.0% of their frequencies, counting none as over 100%, and we trust this perturbation theory only up to 8%. Without four-phonon scattering, whose calculated rates are unsure once they are so high, the mean width would be 10.4%. The fitted force constants give no imaginary phonon.", "The solution itself came to 0.31 W/(m K), as a mean over directions. That and the figures below may be far off, and count as no values. In our tests, crystals that were too anharmonic mostly came out at 0.4 to 0.9 times their measured conductivities, but CuI at 4 times. The force constants were fitted to the forces in 70 randomly displaced supercells, with Born charges found by perturbation theory with r²SCAN.", "By direction, the solution came to 0.32 W/(m K) along a, 0.30 along b and 0.32 along c.", "The heat capacity is 1.87 MJ/(m³ K). In displacements as large as classical thermal motion's, the cubic forces are 28% of the harmonic ones. The strongest bonds set that figure, which says little of a loosely held atom. Over all the modes, most of which carry little heat, the phonons' widths are on average 21.0% of their frequencies, and would be 10.4% without four-phonon scattering. Four-phonon collisions make 50% of the scattering of those that carry the heat.", "Half of the heat is carried by phonons below 25 cm⁻¹, and nine tenths below 442, in a spectrum that reaches 597 and whose widest gap runs from 293 to 378. Half is carried by free paths of over 1.2 nm, in modes that hold 0.45% of the heat capacity. Half is carried by phonons that are faster than 1.3 km/s, and half by those that live longer than 1.1 ps. These medians follow whichever modes still carry the heat, so more scattering can raise them.", "By frequency, in steps of 100 cm⁻¹ from zero, the shares of the heat are 75, 10, 3, 0, 2 and 10%. By branch, counted from the lowest at each wavevector, the first 6 carry 26, 18, 9, 2, 4 and 1%, and the other 72 together 40%.", "These are the 8 modes with the largest shares of the heat on this mesh of 210 wavevectors, each with its number of equivalent wavevectors, its frequency, speed and lifetime, and their joint share: branch 1 at q = (1/5, 0, 0), ×2, 11 cm⁻¹, 1.8 km/s, 8.5 ps, 5.0%; branch 1 at q = (0, 0, 1/3), ×2, 11 cm⁻¹, 1.4 km/s, 8.3 ps, 4.1%; branch 1 at q = (0, 1/7, 0), ×2, 11 cm⁻¹, 1.5 km/s, 7.5 ps, 3.9%; branch 3 at q = (1/5, 0, 0), ×2, 23 cm⁻¹, 3.4 km/s, 1.8 ps, 3.8%; branch 2 at q = (0, 1/7, 0), ×2, 14 cm⁻¹, 1.8 km/s, 4.2 ps, 3.3%; branch 2 at q = (1/5, 1/7, 0), ×4, 18 cm⁻¹, 1.7 km/s, 2.9 ps, 3.3%; branch 1 at q = (1/5, 1/7, 0), ×4, 16 cm⁻¹, 1.6 km/s, 2.9 ps, 2.9%; branch 5 at q = (0, 0, 1/3), ×2, 23 cm⁻¹, 2.4 km/s, 1.9 ps, 2.5%. The modes nearest Γ also stand for the longer waves that the mesh misses, so their shares, and those of the lowest frequencies, depend on the mesh. The four-phonon rates are sampled at random, so the lifetime and share of a mode that is scattered mostly that way can be far off.", "It would be 29% higher without four-phonon scattering, the same with one isotope of each element, and the same by relaxation times, which treat every collision as resisting the flow. Tunnelling between modes gives 81% of it, or 0.25 W/(m K), which is left out of the shares of the heat above. Our own correction for the longest sound waves, which phono3py's mesh samples poorly, gives 3% of the conductivity. In grains of 100 nm, whose walls scatter every phonon, it is 0.31 W/(m K), or 100% as much. That includes 0.25 W/(m K) of tunnelling, which was calculated again with the walls' scattering added to the modes' widths. Of the heat in those grains, tunnelling aside, half is carried below 26 cm⁻¹ and nine tenths below 530, and the lowest three branches carry 52%. With tunnelling, the conductivity within such a grain is 0.32 W/(m K) along a, 0.30 along b and 0.32 along c. Tunnelling isn't calculated again for the mean values without four-phonon scattering and with one isotope of each element, but is held at 0.25 W/(m K).", "By the fitted force constants, the lowest optical mode at Γ is 24 cm⁻¹, with 72% of its kinetic energy on Ag (37% on Ag1 and 35% on Ag2) and 22% on S; and the lowest mode of the waves that double the cell, at q = (0, 0, 1/2), is 14 cm⁻¹, with 66% of its kinetic energy on Ag (36% on Ag1 and 30% on Ag2) and 27% on S. Under 40 cm⁻¹ the fit can be off by tens of cm⁻¹, and can hide a weak instability. A mode can be low because its atoms are heavy, so these shares needn't show which atom is held most loosely.", "At 600 K its phonons are strongly damped. Heat then also shifts their frequencies, which is left out, and can change the value by a third or more.", "A separate calculation of its harmonic spectrum, by frozen waves, found no imaginary mode at its own wavevectors."]}, "run_times": {"this_property": ["Drawing of randomly displaced supercells: 3 s on 4 vCPUs (AMD EPYC).", "r²SCAN single point, 74 runs: from 10 s (78 atoms, 3 k-points) to 64 s (130 atoms, 2×2×2 k-mesh) on 16 vCPUs, summing to 27 min.", "r²SCAN DFPT permittivity and Born charges with their ground state (26 atoms, 32 k-points, further k-points of its own for the field's response): 53 s on 16 vCPUs (AMD EPYC).", "phono3py and FourPhonon, phonon Boltzmann transport with three-phonon scattering and randomly sampled four-phonon processes, after a fit of force constants to given forces (26 atoms, 210 three-phonon q-points): 8.1 min on 16 vCPUs (AMD EPYC).", "Together these used 9.5 vCPU-hours."]}}